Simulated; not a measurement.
{"formula": "Ti9SnO20", "space_group": "C2/m", "property": "infrared spectrum", "method": {"name": "r²SCAN, from the harmonic vibrations at Γ and the Born charges", "program": "dft", "known_error": "In our tests of r²SCAN on 200 measured infrared and Raman lines of 41 crystals, half of the frequencies were within 1.6% and nine in ten within 7%, soft ones worst, but no intensity was compared with a measurement."}, "notes": ["By symmetry, the optical modes are 25Ag + 17Bg, seen in Raman spectra alone; and 17Au + 28Bu, seen in infrared spectra alone.", "Only a few kinds of bond are examined in naming a mode's motion, so it may also stretch others.", "The lines are at their harmonic, transverse frequencies. Stability away from Γ wasn't calculated. Intensities are areas, averaged over directions and for a mole of the formula as it's written. A relative one has the largest as 100, and is null where symmetry forbids the line. Brackets give the direction of the field that is absorbed. Only the main shares of the kinetic energy are given.", "The values leave out spin–orbit coupling.", "The remaining notes are on the crystal's structure and ground state.", "The gap in r²SCAN is typically 20 to 30% too narrow, by our tests."], "caution": "Some of these results are doubtful; see the notes after them.", "values": {"infrared_active_lines": 45, "strongest_line_cm-1": 181, "its_intensity_km_per_mol": 13774, "total_intensity_km_per_mol": 66854, "highest_polar_longitudinal_frequency_cm-1": 797, "lines": [{"frequency_cm-1": 29, "symmetry": "Bg", "relative_intensity": null, "raman_active": true, "kinetic_energy": "Ti 100%"}, {"frequency_cm-1": 36, "symmetry": "Au (∥ b)", "relative_intensity": 0, "raman_active": false, "kinetic_energy": "Ti 99%"}, {"frequency_cm-1": 44, "symmetry": "Bu (⊥ b)", "relative_intensity": 46, "raman_active": false, "kinetic_energy": "Ti 83%"}, {"frequency_cm-1": 63, "symmetry": "Ag", "relative_intensity": null, "raman_active": true, "kinetic_energy": "Ti 99%"}, {"frequency_cm-1": 68, "symmetry": "Bg", "relative_intensity": null, "raman_active": true, "kinetic_energy": "Ti 99%"}, {"frequency_cm-1": 72, "symmetry": "Au (∥ b)", "relative_intensity": 57, "raman_active": false, "kinetic_energy": "Ti 55%, Sn 28%, O 17%"}, {"frequency_cm-1": 75, "symmetry": "Bu (⊥ b)", "relative_intensity": 34, "raman_active": false, "kinetic_energy": "Ti 78%"}, {"frequency_cm-1": 92, "symmetry": "Bu (⊥ b)", "relative_intensity": 9, "raman_active": false, "kinetic_energy": "Ti 91%"}, {"frequency_cm-1": 101, "symmetry": "Ag", "relative_intensity": null, "raman_active": true, "kinetic_energy": "Ti 100%"}, {"frequency_cm-1": 143, "symmetry": "Bg", "relative_intensity": null, "raman_active": true, "kinetic_energy": "O 100%"}, {"frequency_cm-1": 146, "symmetry": "Au (∥ b)", "relative_intensity": 67, "raman_active": false, "kinetic_energy": "O 51%, Sn 35%"}, {"frequency_cm-1": 150, "symmetry": "Ag", "relative_intensity": null, "raman_active": true, "kinetic_energy": "Ti 97%"}, {"frequency_cm-1": 159, "symmetry": "Bu (⊥ b)", "relative_intensity": 4, "raman_active": false, "kinetic_energy": "Ti 65%, Sn 25%"}, {"frequency_cm-1": 181, "symmetry": "Bu (⊥ b)", "relative_intensity": 100, "raman_active": false, "kinetic_energy": "O 48%, Ti 40%", "motion": "stretches Ti–O"}, {"frequency_cm-1": 191, "symmetry": "Bu (⊥ b)", "relative_intensity": 86, "raman_active": false, "kinetic_energy": "O 48%, Ti 42%", "motion": "stretches Ti–O"}, {"frequency_cm-1": 228, "symmetry": "Au (∥ b)", "relative_intensity": 1, "raman_active": false, "kinetic_energy": "O 79%, Ti 21%"}, {"frequency_cm-1": 228, "symmetry": "Bu (⊥ b)", "relative_intensity": 3, "raman_active": false, "kinetic_energy": "Sn 41%, O 30%, Ti 30%"}, {"frequency_cm-1": 233, "symmetry": "Bg", "relative_intensity": null, "raman_active": true, "kinetic_energy": "O 93%"}, {"frequency_cm-1": 235, "symmetry": "Ag", "relative_intensity": null, "raman_active": true, "kinetic_energy": "O 77%, Ti 23%"}, {"frequency_cm-1": 241, "symmetry": "Bu (⊥ b)", "relative_intensity": 1, "raman_active": false, "kinetic_energy": "O 47%, Ti 34%, Sn 19%"}, {"frequency_cm-1": 241, "symmetry": "Au (∥ b)", "relative_intensity": 0, "raman_active": false, "kinetic_energy": "O 80%, Ti 19%"}, {"frequency_cm-1": 241, "symmetry": "Bg", "relative_intensity": null, "raman_active": true, "kinetic_energy": "O 90%"}, {"frequency_cm-1": 257, "symmetry": "Au (∥ b)", "relative_intensity": 0, "raman_active": false, "kinetic_energy": "Ti 61%, O 33%"}, {"frequency_cm-1": 269, "symmetry": "Bu (⊥ b)", "relative_intensity": 0, "raman_active": false, "kinetic_energy": "O 51%, Ti 49%"}, {"frequency_cm-1": 271, "symmetry": "Bg", "relative_intensity": null, "raman_active": true, "kinetic_energy": "O 60%, Ti 40%"}, {"frequency_cm-1": 274, "symmetry": "Ag", "relative_intensity": null, "raman_active": true, "kinetic_energy": "O 86%"}, {"frequency_cm-1": 283, "symmetry": "Bg", "relative_intensity": null, "raman_active": true, "kinetic_energy": "O 72%, Ti 28%"}, {"frequency_cm-1": 286, "symmetry": "Ag", "relative_intensity": null, "raman_active": true, "kinetic_energy": "Ti 70%, O 30%"}, {"frequency_cm-1": 291, "symmetry": "Ag", "relative_intensity": null, "raman_active": true, "kinetic_energy": "Ti 76%, O 24%"}, {"frequency_cm-1": 297, "symmetry": "Bu (⊥ b)", "relative_intensity": 1, "raman_active": false, "kinetic_energy": "O 79%, Ti 20%"}, {"frequency_cm-1": 298, "symmetry": "Au (∥ b)", "relative_intensity": 0, "raman_active": false, "kinetic_energy": "O 96%"}, {"frequency_cm-1": 304, "symmetry": "Bg", "relative_intensity": null, "raman_active": true, "kinetic_energy": "O 94%"}, {"frequency_cm-1": 304, "symmetry": "Au (∥ b)", "relative_intensity": 0, "raman_active": false, "kinetic_energy": "O 91%"}, {"frequency_cm-1": 315, "symmetry": "Bg", "relative_intensity": null, "raman_active": true, "kinetic_energy": "O 84%, Ti 16%"}, {"frequency_cm-1": 317, "symmetry": "Au (∥ b)", "relative_intensity": 0, "raman_active": false, "kinetic_energy": "O 93%"}, {"frequency_cm-1": 320, "symmetry": "Bg", "relative_intensity": null, "raman_active": true, "kinetic_energy": "O 87%"}, {"frequency_cm-1": 331, "symmetry": "Au (∥ b)", "relative_intensity": 0, "raman_active": false, "kinetic_energy": "O 95%"}, {"frequency_cm-1": 337, "symmetry": "Bu (⊥ b)", "relative_intensity": 0, "raman_active": false, "kinetic_energy": "O 48%, Ti 40%"}, {"frequency_cm-1": 342, "symmetry": "Bg", "relative_intensity": null, "raman_active": true, "kinetic_energy": "O 82%, Ti 18%"}, {"frequency_cm-1": 346, "symmetry": "Ag", "relative_intensity": null, "raman_active": true, "kinetic_energy": "O 80%, Ti 20%", "motion": "stretches Ti–O"}, {"frequency_cm-1": 351, "symmetry": "Au (∥ b)", "relative_intensity": 0, "raman_active": false, "kinetic_energy": "O 71%, Ti 28%"}, {"frequency_cm-1": 363, "symmetry": "Bu (⊥ b)", "relative_intensity": 1, "raman_active": false, "kinetic_energy": "O 65%, Ti 32%"}, {"frequency_cm-1": 366, "symmetry": "Ag", "relative_intensity": null, "raman_active": true, "kinetic_energy": "O 89%", "motion": "stretches Ti–O"}, {"frequency_cm-1": 366, "symmetry": "Bu (⊥ b)", "relative_intensity": 2, "raman_active": false, "kinetic_energy": "Ti 49%, O 47%"}, {"frequency_cm-1": 381, "symmetry": "Au (∥ b)", "relative_intensity": 5, "raman_active": false, "kinetic_energy": "O 53%, Ti 44%"}, {"frequency_cm-1": 382, "symmetry": "Bu (⊥ b)", "relative_intensity": 0, "raman_active": false, "kinetic_energy": "O 90%", "motion": "stretches Ti–O"}, {"frequency_cm-1": 383, "symmetry": "Ag", "relative_intensity": null, "raman_active": true, "kinetic_energy": "O 58%, Ti 42%", "motion": "stretches Ti–O"}, {"frequency_cm-1": 397, "symmetry": "Bu (⊥ b)", "relative_intensity": 0, "raman_active": false, "kinetic_energy": "O 87%", "motion": "stretches Ti–O"}, {"frequency_cm-1": 406, "symmetry": "Bg", "relative_intensity": null, "raman_active": true, "kinetic_energy": "O 100%", "motion": "stretches Ti–O"}, {"frequency_cm-1": 412, "symmetry": "Ag", "relative_intensity": null, "raman_active": true, "kinetic_energy": "O 80%, Ti 20%", "motion": "stretches Ti–O"}, {"frequency_cm-1": 412, "symmetry": "Bu (⊥ b)", "relative_intensity": 0, "raman_active": false, "kinetic_energy": "O 81%, Ti 18%", "motion": "stretches Ti–O"}, {"frequency_cm-1": 417, "symmetry": "Bu (⊥ b)", "relative_intensity": 2, "raman_active": false, "kinetic_energy": "O 60%, Ti 35%", "motion": "stretches Ti–O"}, {"frequency_cm-1": 423, "symmetry": "Ag", "relative_intensity": null, "raman_active": true, "kinetic_energy": "O 65%, Ti 35%", "motion": "stretches Ti–O"}, {"frequency_cm-1": 427, "symmetry": "Au (∥ b)", "relative_intensity": 0, "raman_active": false, "kinetic_energy": "O 70%, Ti 27%", "motion": "stretches Ti–O"}, {"frequency_cm-1": 431, "symmetry": "Bg", "relative_intensity": null, "raman_active": true, "kinetic_energy": "O 100%"}, {"frequency_cm-1": 437, "symmetry": "Bg", "relative_intensity": null, "raman_active": true, "kinetic_energy": "O 65%, Ti 35%", "motion": "stretches Ti–O"}, {"frequency_cm-1": 446, "symmetry": "Ag", "relative_intensity": null, "raman_active": true, "kinetic_energy": "O 60%, Ti 40%", "motion": "stretches Ti–O"}, {"frequency_cm-1": 447, "symmetry": "Bu (⊥ b)", "relative_intensity": 13, "raman_active": false, "kinetic_energy": "O 77%, Ti 20%", "motion": "stretches Ti–O"}, {"frequency_cm-1": 453, "symmetry": "Ag", "relative_intensity": null, "raman_active": true, "kinetic_energy": "O 71%, Ti 29%", "motion": "stretches Ti–O"}, {"frequency_cm-1": 456, "symmetry": "Bg", "relative_intensity": null, "raman_active": true, "kinetic_energy": "O 100%", "motion": "stretches Ti–O"}, {"frequency_cm-1": 462, "symmetry": "Bu (⊥ b)", "relative_intensity": 3, "raman_active": false, "kinetic_energy": "O 72%, Ti 23%", "motion": "stretches Ti–O"}, {"frequency_cm-1": 463, "symmetry": "Ag", "relative_intensity": null, "raman_active": true, "kinetic_energy": "O 85%, Ti 15%", "motion": "stretches Ti–O"}, {"frequency_cm-1": 471, "symmetry": "Au (∥ b)", "relative_intensity": 0, "raman_active": false, "kinetic_energy": "O 88%", "motion": "stretches Ti–O"}, {"frequency_cm-1": 485, "symmetry": "Au (∥ b)", "relative_intensity": 19, "raman_active": false, "kinetic_energy": "O 74%, Ti 24%"}, {"frequency_cm-1": 485, "symmetry": "Bu (⊥ b)", "relative_intensity": 1, "raman_active": false, "kinetic_energy": "O 53%, Ti 45%"}, {"frequency_cm-1": 488, "symmetry": "Bg", "relative_intensity": null, "raman_active": true, "kinetic_energy": "O 97%"}, {"frequency_cm-1": 503, "symmetry": "Ag", "relative_intensity": null, "raman_active": true, "kinetic_energy": "O 61%, Ti 39%", "motion": "stretches Ti–O"}, {"frequency_cm-1": 509, "symmetry": "Bu (⊥ b)", "relative_intensity": 7, "raman_active": false, "kinetic_energy": "O 67%, Ti 33%", "motion": "stretches Ti–O"}, {"frequency_cm-1": 511, "symmetry": "Ag", "relative_intensity": null, "raman_active": true, "kinetic_energy": "O 82%, Ti 18%"}, {"frequency_cm-1": 512, "symmetry": "Au (∥ b)", "relative_intensity": 2, "raman_active": false, "kinetic_energy": "O 77%, Ti 22%"}, {"frequency_cm-1": 515, "symmetry": "Bg", "relative_intensity": null, "raman_active": true, "kinetic_energy": "O 77%, Ti 23%"}, {"frequency_cm-1": 537, "symmetry": "Ag", "relative_intensity": null, "raman_active": true, "kinetic_energy": "O 89%", "motion": "stretches Ti–O"}, {"frequency_cm-1": 538, "symmetry": "Au (∥ b)", "relative_intensity": 6, "raman_active": false, "kinetic_energy": "O 95%"}, {"frequency_cm-1": 545, "symmetry": "Bu (⊥ b)", "relative_intensity": 4, "raman_active": false, "kinetic_energy": "O 85%", "motion": "stretches Ti–O"}, {"frequency_cm-1": 564, "symmetry": "Bu (⊥ b)", "relative_intensity": 0, "raman_active": false, "kinetic_energy": "O 89%"}, {"frequency_cm-1": 569, "symmetry": "Ag", "relative_intensity": null, "raman_active": true, "kinetic_energy": "O 91%", "motion": "stretches Ti–O"}, {"frequency_cm-1": 602, "symmetry": "Ag", "relative_intensity": null, "raman_active": true, "kinetic_energy": "O 97%", "motion": "stretches Ti–O"}, {"frequency_cm-1": 650, "symmetry": "Bu (⊥ b)", "relative_intensity": 4, "raman_active": false, "kinetic_energy": "O 93%", "motion": "stretches Ti–O"}, {"frequency_cm-1": 683, "symmetry": "Ag", "relative_intensity": null, "raman_active": true, "kinetic_energy": "O 91%", "motion": "stretches Ti–O"}, {"frequency_cm-1": 693, "symmetry": "Bu (⊥ b)", "relative_intensity": 0, "raman_active": false, "kinetic_energy": "O 90%", "motion": "stretches Ti–O"}, {"frequency_cm-1": 720, "symmetry": "Bu (⊥ b)", "relative_intensity": 0, "raman_active": false, "kinetic_energy": "O 93%", "motion": "stretches Ti–O"}, {"frequency_cm-1": 723, "symmetry": "Ag", "relative_intensity": null, "raman_active": true, "kinetic_energy": "O 90%", "motion": "stretches Ti–O"}, {"frequency_cm-1": 747, "symmetry": "Ag", "relative_intensity": null, "raman_active": true, "kinetic_energy": "O 96%", "motion": "stretches Ti–O"}, {"frequency_cm-1": 759, "symmetry": "Ag", "relative_intensity": null, "raman_active": true, "kinetic_energy": "O 96%", "motion": "stretches Ti–O"}, {"frequency_cm-1": 759, "symmetry": "Bu (⊥ b)", "relative_intensity": 0, "raman_active": false, "kinetic_energy": "O 97%", "motion": "stretches Ti–O"}, {"frequency_cm-1": 773, "symmetry": "Bu (⊥ b)", "relative_intensity": 0, "raman_active": false, "kinetic_energy": "O 94%", "motion": "stretches Ti–O"}, {"frequency_cm-1": 808, "symmetry": "Ag", "relative_intensity": null, "raman_active": true, "kinetic_energy": "O 100%", "motion": "stretches Ti–O"}]}, "structure": {"cell": {"a": 13.591, "b": 6.521, "c": 7.188, "beta": 94.26}, "sites": [["Ti", "2a", 0, 0, 0], ["Ti", "4i", 0.2007, 0, 0.189], ["Ti", "4i", 0.2067, 0, 0.6928], ["Ti", "4i", 0.4005, 0, 0.4037], ["Ti", "4i", 0.3999, 0, 0.906], ["Sn", "2c", 0, 0, 0.5], ["O", "4g", 0, 0.3058, 0], ["O", "4i", 0.0625, 0, 0.2503], ["O", "4i", 0.139, 0, 0.9441], ["O", "4i", 0.2603, 0, 0.4545], ["O", "4i", 0.3383, 0, 0.1401], ["O", "4i", 0.4611, 0, 0.6543], ["O", "8j", 0.1054, 0.201, 0.6063], ["O", "8j", 0.1989, 0.3051, 0.1995]], "relaxed_in": "r²SCAN", "starting_structure": "a calculated one from the Materials Project"}, "ground_state": {"method": "r²SCAN", "program": "dft", "energy_above_hull_meV_per_atom": 23, "magnetic_order": "none"}, "notes_on_the_results": {"notes": ["The second strongest line, at 191 cm⁻¹, is 86% as strong as the strongest, so a small error could make them change places.", "The Born charges, as means over directions and each element's atoms, are 6.41 for Ti, 4.88 for Sn and −3.13 for O. A line's dipole needn't follow from the mean Born charges, since their principal values run from 4.14 to 7.79 for Ti and from −5.09 to −1.21 for O.", "The polar mode at 44 cm⁻¹ is so soft that a small error in the forces would move it far."]}, "run_times": {"this_property": ["r²SCAN DFPT Γ-point phonons, permittivity and Born charges with their ground state (30 atoms, 48 k-points, further k-points of its own for the field's response): 2.3 min on 16 vCPUs (AMD EPYC).", "r²SCAN DFPT Γ-point phonons with their ground state (30 atoms, 200 k-points): 6.7 min on 16 vCPUs (AMD EPYC).", "Together these used 2.4 vCPU-hours."]}}